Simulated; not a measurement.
{"formula": "CuNiF5", "space_group": "P-1", "property": "band gap and magnetic moments under pressure", "method": {"name": "r²SCAN+U (U = 2.4 eV on Ni), from cells of slightly less and more volume with the shape and atoms relaxed, at 0 K", "program": "dft", "known_error": "In our tests of r²SCAN on nine mostly stiff crystals without moments, the gap's dE/d ln V was on average 1.0 eV from the measured one and its dE/dP 7 meV per GPa, though a soft crystal's error per GPa can be many times that, and those tests say nothing of a magnet's slopes."}, "notes": ["The remaining notes are on the crystal's structure and ground state.", "In our tests on five chlorides and bromides, the gap in r²SCAN with a U was up to 1.5 eV too narrow. We have tested no fluoride, whose gap may be several eV too narrow.", "r²SCAN+U can choose the wrong magnetic order, or give one to a crystal that really has none."], "caution": "The crystal's structure or ground state is in some doubt; see the notes after the results.", "values": {"gap_slope_with_pressure_meV_per_GPa": -63.4, "gap_slope_with_log_volume_eV": 2.63, "least_direct_gap_slope_with_log_volume_eV": 2.63, "log_moment_slope_with_log_volume": 0.03, "hydrostatic_bulk_modulus_GPa": 41.4}, "structure": {"cell": {"a": 3.788, "b": 4.769, "c": 5.129, "alpha": 92.65, "beta": 102.57, "gamma": 107.26}, "sites": [["Cu", "1a", 0, 0, 0], ["Ni", "1g", 0, 0.5, 0.5], ["F", "1h", 0.5, 0.5, 0.5], ["F", "2i", 0.0967, 0.8545, 0.308], ["F", "2i", 0.2081, 0.7606, 0.853]], "relaxed_in": "r²SCAN+U (U = 2.4 eV on Ni)", "starting_structure": "a calculated one, made by putting other elements into a structure from the Materials Project or the Crystallography Open Database and relaxing it with the learned potential PET-OMat"}, "ground_state": {"method": "r²SCAN+U", "program": "dft", "energy_above_hull_meV_per_atom": 102, "band_gap_eV": 0.11, "magnetic_order": "antiferromagnetic", "kind_of_order_is_decided_in_this_method": false}, "notes_on_the_results": {"notes": ["With 1% less and more volume (steps of 0.01 in ln V), and the shape and atoms relaxed, in the same magnetic order, the pressure changes by +0.42 and −0.41 GPa, which is a bulk modulus of 41.4 GPa. Each 1% of volume changes a by 0.18%, b by 0.51% and c by 0.13%, and the angles too.", "The r²SCAN+U gap changes by −27 meV when squeezed and by +26 meV when stretched, so dE/d ln V is 2.63 eV and dE/dP is −63.4 meV per GPa.", "The gap stays direct, so the least direct gap has nearly the same slope.", "The integral of the spin density's size, which is 0.29 μB per atom, changes by −0.03% when squeezed and by +0.04% when stretched, so d ln m/d ln V is 0.03.", "The remaining notes are on the crystal's structure and ground state.", "The magnetic order is undecided, since the lowest states are too close to rank with confidence."]}, "run_times": {"this_property": ["r²SCAN+U relaxation in a fixed cell, 11 runs (14 atoms, 240 k-points, spin-polarised): from 22 s (1 step) to 47 s (4 steps) on 16 vCPUs (AMD EPYC), summing to 5.9 min.", "r²SCAN+U single point with band energies, 3 runs (14 atoms, 240 k-points, bands at 371 k-points, spin-polarised): 33 to 34 s each on 16 vCPUs (AMD EPYC), summing to 1.7 min.", "Together these used 2.0 vCPU-hours."]}}